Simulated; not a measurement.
{"subject": "Diffusion of B along the coincidence interface of Ir(111) with two sheets of graphene", "series": ["Solutes and the host's own atoms diffusing along the coincidence interface of Ir(111) with two sheets of graphene, in which the moving element changes", "Diffusion of B along interfaces of Ir (fcc), in which the liner or cap changes"], "method": "Plane-wave PAW r²SCAN+rVV10, at a cutoff of 570 eV, with no spin–orbit coupling, zero-point energy, tunnelling or entropy. The periodic cell has 142 sites and one defect, 9.8 Å from its images. Its size is fixed, as are the atoms at its second interface, 14.4 Å away through the Ir and 6.8 Å on the other side. The sheets were kept from sliding as a whole. The perfect crystal's cell has 108 sites, and meshes that are about as dense. A learned potential proposed the defect's forms and the hops between them, some of several atoms at once, from 4.5 Å into the Ir, where heights are negative, to 1.0 Å beyond the interface. The guest wasn't tried on the sites of the C or inside that, where it may lie lower. An optimiser of ours then relaxed on r²SCAN+rVV10's forces the forms that might be lowest, and the forms and saddles of the lowest routes, aiming at 0.03 eV/Å, on 6 k-points and with a Gaussian smearing of 0.25 eV. Those runs had no spin. Hops in which atoms pass from site to site in a ring round the cell were left out. Each relaxed hop was traced from end to end, in steps that move no atom by more than about 1 Å, so a short one may have no points but its ends and its top. No frequencies were calculated. Each energy is a single point on 36 k-points, with a search for lower electronic states, extrapolated from a smearing of 0.15 eV. There the program solves a few k-points and interpolates to the rest, and the search's trials take a coarser mesh. The other methods are such single points on r²SCAN+rVV10's deciding structures, on 36 k-points, scaled to their own volume of Ir: rev-vdW-DF2 (390 eV, lengths × 1.0068) and RPBE+D4 (390 eV, lengths × 0.9969). Lengths, charges and moments are r²SCAN+rVV10's. A route is a chain of hops that carries B on without end, at least partly along the named direction, and its migration barrier is its highest point over that defect's lowest form. Each activation energy counts from the lowest state in its own cell, so where the interface binds the mover it can have a higher one than the crystal and still carry more. An activation energy adds the cost of forming that defect from the lowest state of B in the same cell, with the host's atoms taken from or given to the perfect crystal. B was made to travel only as an interstitial.", "known_errors": "In random cases without a gap, a second search, twice as hard and on another potential, changed the easiest direction's value by 0.03 eV on average (2% of the mean value), and by over 0.1 eV in 4 of 32, and the other direction's by 0.02 eV on average (1% of the mean value), and by over 0.1 eV in 3 of 32. In tests, mostly of metals' grain boundaries, a new search in a cell of about twice the area changed the easiest direction's value by 0.15 eV on average (8% of the mean value), and by over 0.1 eV in 7 of 12, and the other direction's by 0.13 eV on average (6% of the mean value), and by over 0.1 eV in 3 of 11. One ordered boundary or interface at 0 K isn't a real one, which is more disordered and has many routes.", "lab_check": "This sort missed its lab check, of activation energies along wires' interfaces. Differences between liners or caps were off by 0.39 eV, or 128% of their measured size. Real liners and caps are often amorphous, and ours are crystals.", "clean_interface": {"method": "r²SCAN+rVV10", "surface_cells_of_wire_and_partner": [13, 16], "angle_between_their_shortest_lattice_vectors_deg": 13.9, "wire_strain_percent": 0, "partner_principal_strains_percent": [-0.5, -0.5], "wire_thickness_A": 14.4, "partner_thickness_A": 6.8, "wire_atoms_in_a_full_layer": 13, "wire_atoms_added_at_the_interface": 0, "wires_outer_layers": [{"atoms": 13, "spacing_from_the_partners_first_layer_A": 3.46}], "pairs_across_the_interface": {"Ir-C": {"shortest_A": 3.44}}, "work_of_separation_J_m2": 0.58, "work_of_parting_one_layer_within_the_wire_J_m2": 6.01, "found_by": "learned potentials' searches over translations and the number of the wire's atoms, with the lowest forms relaxed in r²SCAN+rVV10. The orientation and termination were chosen, and the interface was kept sharp."}, "doubts": ["Some of these results are doubtful; see the notes after them."], "in_the_perfect_crystal": [{"defect": "B on a site", "searched": {"PET-MAD": {"starts": 5, "forms": 1}, "r²SCAN+rVV10": {"forms": 1}}, "forms": [{"form": "A", "B": {"neighbours_A": {"Ir": [2.06, 2.06, 2.06, 2.06]}, "next_atom_beyond_those_A": 2.59, "Voronoi_volume_A3": 12.5, "from_the_nearest_Ir_site_A": 1.25, "Bader_charge_e": 0.47}, "over_the_lowest_form_eV": {"r²SCAN+rVV10": 0.0}}], "lowest_form_over_the_lowest_state_of_B_here_eV": {"r²SCAN+rVV10": 0.7, "rev-vdW-DF2": 0.76, "RPBE+D4": 1.26}}, {"defect": "B as an interstitial", "searched": {"PET-MAD": {"starts": 23, "forms": 2, "paths": 8}, "r²SCAN+rVV10": {"forms": 2, "paths": 1}}, "forms": [{"form": "A", "B": {"neighbours_A": {"Ir": [2.05, 2.05, 2.05, 2.05, 2.05, 2.05]}, "next_atom_beyond_those_A": 3.35, "Voronoi_volume_A3": 8.6, "Bader_charge_e": 0.4}, "over_the_lowest_form_eV": {"r²SCAN+rVV10": 0.0}}, {"form": "B", "B": {"neighbours_A": {"Ir": [1.92, 1.92, 1.92, 1.92]}, "next_atom_beyond_those_A": 3.18, "Voronoi_volume_A3": 10.4, "Bader_charge_e": 1.06}, "over_the_lowest_form_eV": {"r²SCAN+rVV10": 2.4}}], "lowest_form_over_the_lowest_state_of_B_here_eV": {"r²SCAN+rVV10": 0.0, "rev-vdW-DF2": 0.0, "RPBE+D4": 0.0}, "main_hops": [{"hop": 1, "between_forms": ["A", "B"], "atoms_that_move_A": [["B", 1.66]], "B_at_the_top": {"neighbours_A": {"Ir": [1.88, 1.89, 1.89, 2.09]}, "next_atom_beyond_those_A": 2.86, "Voronoi_volume_A3": 10.1, "Bader_charge_e": 1.08}, "top_over_its_two_ends_eV": {"r²SCAN+rVV10": [2.47, 0.07]}, "top_over_the_lowest_form_eV": {"r²SCAN+rVV10": 2.47}}], "lowest_route_in_any_direction": {"hops_in_a_repeat": 2, "repeat_A": 2.72, "highest_hop": 1, "migration_barrier_eV": {"r²SCAN+rVV10": 2.47, "rev-vdW-DF2": 2.29, "RPBE+D4": 2.6}}}], "at_the_interface": [{"defect": "B on a site", "searched": {"PET-MAD": {"starts": 26, "forms": 11}, "r²SCAN+rVV10": {"forms": 10}}, "forms": [{"form": "A", "B": {"height_A": -2.94, "neighbours_A": {"Ir": [2.0, 2.0, 2.06, 2.07, 2.3]}, "next_atom_beyond_those_A": 2.99, "Voronoi_volume_A3": 12.0, "from_the_nearest_Ir_site_A": 1.54, "Bader_charge_e": 0.57}, "over_the_lowest_form_eV": {"r²SCAN+rVV10": 0.0}}, {"form": "B", "B": {"height_A": -2.19, "neighbours_A": {"Ir": [2.09, 2.09, 2.14, 2.15]}, "next_atom_beyond_those_A": 2.82, "Voronoi_volume_A3": 15.4, "from_the_nearest_Ir_site_A": 1.01, "Bader_charge_e": 0.31}, "over_the_lowest_form_eV": {"r²SCAN+rVV10": 0.1}}], "lowest_form_over_the_lowest_state_of_B_here_eV": {"r²SCAN+rVV10": 1.28, "rev-vdW-DF2": 1.3, "RPBE+D4": 1.8}}, {"defect": "B as an interstitial", "searched": {"PET-MAD": {"starts": 103, "forms": 35, "paths": 158}, "r²SCAN+rVV10": {"forms": 9, "paths": 9, "further_tops_looked_at": 8}}, "forms": [{"form": "A", "B": {"height_A": -0.55, "neighbours_A": {"Ir": [2.01, 2.01, 2.02]}, "next_atom_beyond_those_A": 2.37, "Voronoi_volume_A3": 13.3, "Bader_charge_e": 0.5}, "over_the_lowest_form_eV": {"r²SCAN+rVV10": 0.0}}, {"form": "B", "B": {"height_A": -0.57, "neighbours_A": {"Ir": [2.0, 2.01, 2.01]}, "next_atom_beyond_those_A": 2.42, "Voronoi_volume_A3": 13.5, "Bader_charge_e": 0.51}, "over_the_lowest_form_eV": {"r²SCAN+rVV10": 0.06}}, {"form": "C", "B": {"height_A": -0.6, "neighbours_A": {"Ir": [1.99, 2.0, 2.01]}, "next_atom_beyond_those_A": 2.54, "Voronoi_volume_A3": 13.5, "Bader_charge_e": 0.53}, "over_the_lowest_form_eV": {"r²SCAN+rVV10": 0.1}}, {"form": "D", "B": {"height_A": -0.6, "neighbours_A": {"Ir": [1.99, 2.0, 2.01]}, "next_atom_beyond_those_A": 2.56, "Voronoi_volume_A3": 13.6, "Bader_charge_e": 0.53}, "over_the_lowest_form_eV": {"r²SCAN+rVV10": 0.12}}, {"form": "E", "B": {"height_A": -0.64, "neighbours_A": {"Ir": [1.99, 1.99, 1.99]}, "next_atom_beyond_those_A": 2.88, "Voronoi_volume_A3": 13.6, "Bader_charge_e": 0.56}, "over_the_lowest_form_eV": {"r²SCAN+rVV10": 0.2}}, {"form": "F", "B": {"height_A": -0.33, "neighbours_A": {"C": [1.91], "Ir": [2.03, 2.08, 2.09]}, "next_atom_beyond_those_A": 2.42, "Voronoi_volume_A3": 12.3, "Bader_charge_e": 0.51}, "over_the_lowest_form_eV": {"r²SCAN+rVV10": 0.33}}, {"form": "G", "B": {"height_A": -0.46, "neighbours_A": {"Ir": [2.0, 2.01, 2.05]}, "next_atom_beyond_those_A": 2.31, "Voronoi_volume_A3": 13.0, "Bader_charge_e": 0.45}, "over_the_lowest_form_eV": {"r²SCAN+rVV10": 0.37}}, {"form": "H", "B": {"height_A": -0.54, "neighbours_A": {"Ir": [1.98, 2.01, 2.01]}, "next_atom_beyond_those_A": 2.61, "Voronoi_volume_A3": 13.4, "Bader_charge_e": 0.47}, "over_the_lowest_form_eV": {"r²SCAN+rVV10": 0.51}}], "lowest_form_over_the_lowest_state_of_B_here_eV": {"r²SCAN+rVV10": 0.0, "rev-vdW-DF2": 0.0, "RPBE+D4": 0.0}, "main_hops": [{"hop": 1, "between_forms": ["B", "G"], "atoms_that_move_A": [["B", 1.64]], "B_at_the_top": {"height_A": -0.41, "neighbours_A": {"Ir": [1.93, 1.96]}, "next_atom_beyond_those_A": 2.24, "Voronoi_volume_A3": 13.3, "Bader_charge_e": 0.58}, "top_over_its_two_ends_eV": {"r²SCAN+rVV10": [0.63, 0.31]}, "top_over_the_lowest_form_eV": {"r²SCAN+rVV10": 0.69}}, {"hop": 2, "between_forms": ["B", "H"], "atoms_that_move_A": [["B", 1.52]], "B_at_the_top": {"height_A": -0.45, "neighbours_A": {"Ir": [1.93, 1.94]}, "next_atom_beyond_those_A": 2.31, "Voronoi_volume_A3": 13.4, "Bader_charge_e": 0.58}, "top_over_its_two_ends_eV": {"r²SCAN+rVV10": [0.63, 0.19]}, "top_over_the_lowest_form_eV": {"r²SCAN+rVV10": 0.69}}, {"hop": 3, "between_forms": ["H", "D"], "atoms_that_move_A": [["B", 1.49]], "B_at_the_top": {"height_A": -0.46, "neighbours_A": {"Ir": [1.93, 1.94]}, "next_atom_beyond_those_A": 2.37, "Voronoi_volume_A3": 13.4, "Bader_charge_e": 0.59}, "top_over_its_two_ends_eV": {"r²SCAN+rVV10": [0.2, 0.59]}, "top_over_the_lowest_form_eV": {"r²SCAN+rVV10": 0.71}}, {"hop": 4, "between_forms": ["F", "E"], "atoms_that_move_A": [["B", 1.54]], "B_at_the_top": {"height_A": -0.48, "neighbours_A": {"Ir": [1.93, 1.93]}, "next_atom_beyond_those_A": 2.38, "Voronoi_volume_A3": 13.5, "Bader_charge_e": 0.62}, "top_over_its_two_ends_eV": {"r²SCAN+rVV10": [0.41, 0.53]}, "top_over_the_lowest_form_eV": {"r²SCAN+rVV10": 0.73}}], "lowest_route_along_[-101]": {"hops_in_a_repeat": 14, "repeat_A": {"[-101]": 2.71, "[1-21]": 9.39}, "highest_hop": 4, "migration_barrier_eV": {"r²SCAN+rVV10": 0.73, "rev-vdW-DF2": 0.69, "RPBE+D4": 0.7}}, "lowest_route_along_[1-21]": {"hops_in_a_repeat": 14, "repeat_A": {"[-101]": 2.71, "[1-21]": 9.39}, "highest_hop": 4, "migration_barrier_eV": {"r²SCAN+rVV10": 0.73, "rev-vdW-DF2": 0.69, "RPBE+D4": 0.7}}}], "result": {"in the perfect crystal": {"carried_in_r²SCAN+rVV10_by": "B as an interstitial", "activation_energy_eV": {"r²SCAN+rVV10": 2.47, "rev-vdW-DF2": 2.29, "RPBE+D4": 2.6}}, "along [-101]": {"carried_in_r²SCAN+rVV10_by": "B as an interstitial", "activation_energy_eV": {"r²SCAN+rVV10": 0.73, "rev-vdW-DF2": 0.69, "RPBE+D4": 0.7}}, "along [1-21]": {"carried_in_r²SCAN+rVV10_by": "B as an interstitial", "activation_energy_eV": {"r²SCAN+rVV10": 0.73, "rev-vdW-DF2": 0.69, "RPBE+D4": 0.7}}, "segregation_energy_eV_negative_if_bound": {"r²SCAN+rVV10": -1.3, "rev-vdW-DF2": -1.16, "RPBE+D4": -1.21}, "easiest_top_over_the_lowest_state_in_the_perfect_crystal_eV": {"r²SCAN+rVV10": -0.56, "rev-vdW-DF2": -0.47, "RPBE+D4": -0.51}, "easiest_direction_less_the_perfect_crystal_eV": {"r²SCAN+rVV10": -1.74, "rev-vdW-DF2": -1.6, "RPBE+D4": -1.9}, "agreement": "The methods agree on the sign. In r²SCAN+rVV10, rev-vdW-DF2 and RPBE+D4 the activation energy is lower along the interface. They span 0.30 eV, or 16% of the largest.", "with_the_segregation_energy_counted": {"about": "That difference plus the segregation energy is the change in the activation energy of the flux of B, while it's dilute and in equilibrium with the perfect crystal. A strongly bound one soon fills its sites, and then gains less.", "easiest_direction_less_the_perfect_crystal_eV": {"r²SCAN+rVV10": -3.04, "rev-vdW-DF2": -2.76, "RPBE+D4": -3.11}, "agreement": "The methods agree on the sign. In r²SCAN+rVV10, rev-vdW-DF2 and RPBE+D4 that flux has a lower activation energy along the interface. They span 0.35 eV, or 11% of the largest."}, "log10_rates": {"about": "The common logarithm of (kT/h) exp(−E/kT), per second, with that activation energy as E. The prefactor is assumed, and entropies and correlation are left out, so it may be off by a few powers of ten.", "at_100_C": {"easiest direction": {"r²SCAN+rVV10": 3.0, "rev-vdW-DF2": 3.6, "RPBE+D4": 3.4, "spread": 0.6}, "perfect crystal": {"r²SCAN+rVV10": -20.5, "rev-vdW-DF2": -18.0, "RPBE+D4": -22.2, "spread": 4.2}}, "at_400_C": {"easiest direction": {"r²SCAN+rVV10": 7.7, "rev-vdW-DF2": 8.0, "RPBE+D4": 7.9, "spread": 0.3}, "perfect crystal": {"r²SCAN+rVV10": -5.3, "rev-vdW-DF2": -4.0, "RPBE+D4": -6.3, "spread": 2.3}}}}, "structures": {"of": "B as an interstitial, at the interface, relaxed in r²SCAN+rVV10", "cell_A": [[9.4881, 2.3477, 0.0], [-6.7772, 7.0431, 0.0], [0.0, 0.0, 21.2201]], "interface_at_z_A": 10.61, "symbols": "Ir Ir Ir Ir Ir Ir Ir Ir Ir Ir Ir Ir Ir C C C C C C C C C C C C C C C C C C C C C C C C C C C C C C C C Ir Ir Ir Ir Ir Ir Ir Ir Ir Ir Ir Ir Ir Ir Ir Ir Ir Ir Ir Ir Ir Ir Ir Ir Ir Ir Ir Ir Ir Ir Ir Ir Ir Ir Ir Ir Ir Ir Ir Ir Ir Ir Ir Ir Ir Ir Ir Ir Ir Ir Ir Ir Ir Ir Ir Ir Ir Ir Ir Ir Ir Ir Ir Ir Ir C C C C C C C C C C C C C C C C C C C C C C C C C C C C C C C C B", "lowest_form_A": [[2.71, 9.38, 19.13], [-1.36, 2.33, 19.13], [-2.71, 4.68, 19.13], [-4.07, 7.03, 19.13], [1.35, 2.34, 19.13], [0.0, 4.69, 19.13], [-1.36, 7.03, 19.13], [4.06, 2.34, 19.13], [2.71, 4.69, 19.13], [1.36, 7.03, 19.13], [6.78, 2.33, 19.13], [5.42, 4.68, 19.13], [4.07, 7.03, 19.13], [-4.4, 7.62, 15.68], [3.39, 1.55, 15.66], [-2.71, 5.86, 15.68], [-1.7, 6.84, 15.68], [-2.03, 8.21, 15.66], [5.76, 2.14, 15.66], [-1.02, 4.1, 15.68], [-0.0, 5.08, 15.68], [-0.34, 6.44, 15.68], [0.68, 7.42, 15.68], [0.34, 8.79, 15.68], [8.13, 2.73, 15.68], [0.68, 2.34, 15.68], [1.7, 3.31, 15.66], [1.36, 4.68, 15.66], [2.37, 5.66, 15.66], [2.03, 7.03, 15.68], [3.05, 8.01, 15.68], [2.71, 9.38, 15.7], [1.02, 0.97, 15.68], [3.05, 2.92, 15.64], [4.07, 3.9, 15.63], [3.73, 5.27, 15.64], [4.74, 6.25, 15.66], [4.4, 7.62, 15.68], [-4.07, 6.25, 15.68], [5.42, 3.51, 15.64], [6.44, 4.49, 15.66], [6.1, 5.86, 15.66], [-2.37, 4.49, 15.68], [7.79, 4.1, 15.68], [-0.68, 2.73, 15.68], [-5.42, 6.25, 0.08], [0.0, 1.55, 0.08], [-1.35, 3.9, 0.08], [-2.71, 6.25, 0.08], [2.71, 1.55, 0.08], [1.36, 3.9, 0.08], [0.0, 6.25, 0.08], [5.42, 1.55, 0.08], [4.07, 3.9, 0.08], [2.71, 6.25, 0.08], [1.36, 8.6, 0.08], [6.78, 3.9, 0.08], [5.42, 6.25, 0.08], [-4.06, 5.46, 2.28], [1.36, 0.76, 2.28], [0.0, 3.12, 2.28], [-1.35, 5.46, 2.28], [-2.71, 7.81, 2.28], [2.72, 3.12, 2.28], [1.36, 5.47, 2.28], [0.0, 7.81, 2.28], [5.43, 3.12, 2.28], [4.07, 5.46, 2.28], [2.71, 7.81, 2.28], [8.14, 3.12, 2.28], [-2.7, 3.12, 2.28], [-2.7, 4.68, 4.5], [-4.05, 7.03, 4.5], [1.36, 2.33, 4.5], [0.0, 4.67, 4.5], [-1.35, 7.02, 4.5], [4.07, 2.33, 4.5], [2.72, 4.67, 4.5], [1.36, 7.02, 4.5], [6.78, 2.33, 4.5], [5.42, 4.68, 4.5], [4.07, 7.03, 4.5], [2.72, 9.38, 4.5], [-1.35, 2.33, 4.5], [-1.35, 3.89, 6.7], [-2.7, 6.24, 6.7], [2.72, 1.54, 6.7], [1.36, 3.9, 6.7], [0.02, 6.24, 6.7], [5.44, 1.55, 6.7], [4.08, 3.89, 6.7], [2.71, 6.25, 6.7], [1.36, 8.59, 6.7], [6.78, 3.88, 6.7], [5.43, 6.24, 6.7], [-5.42, 6.25, 6.69], [0.01, 1.53, 6.7], [0.01, 3.12, 8.88], [-1.35, 5.45, 8.88], [-2.7, 7.8, 8.88], [2.72, 3.11, 8.87], [1.37, 5.42, 8.87], [-0.06, 7.76, 8.92], [5.4, 3.12, 8.87], [4.08, 5.45, 8.88], [2.81, 7.76, 8.91], [8.14, 3.2, 8.92], [-2.71, 3.12, 8.88], [-4.04, 5.46, 8.87], [1.4, 0.78, 8.86], [-4.42, 7.62, 12.38], [-3.06, 7.23, 12.37], [-2.72, 5.86, 12.36], [-1.36, 5.47, 12.36], [-2.04, 8.21, 12.38], [-0.69, 7.82, 12.41], [-1.03, 4.1, 12.36], [0.33, 3.71, 12.37], [-0.35, 6.45, 12.39], [1.01, 6.05, 12.39], [0.32, 8.8, 12.44], [1.68, 8.4, 12.4], [0.67, 2.34, 12.39], [2.02, 1.95, 12.38], [1.35, 4.68, 12.36], [2.7, 4.29, 12.36], [2.02, 7.03, 12.42], [3.38, 6.64, 12.39], [2.71, 9.38, 12.44], [-5.43, 6.64, 12.41], [3.04, 2.92, 12.36], [4.39, 2.53, 12.37], [3.72, 5.27, 12.36], [5.07, 4.88, 12.36], [4.39, 7.62, 12.38], [-3.74, 4.88, 12.36], [5.41, 3.51, 12.38], [6.77, 3.12, 12.42], [6.09, 5.86, 12.36], [-2.04, 3.12, 12.37], [7.78, 4.1, 12.41], [-0.35, 1.36, 12.43], [1.39, 8.58, 10.06]], "top_of_the_easiest_route_A": [[2.71, 9.38, 19.13], [-1.36, 2.33, 19.13], [-2.71, 4.68, 19.13], [-4.07, 7.03, 19.13], [1.35, 2.34, 19.13], [0.0, 4.69, 19.13], [-1.36, 7.03, 19.13], [4.06, 2.34, 19.13], [2.71, 4.69, 19.13], [1.36, 7.03, 19.13], [6.78, 2.33, 19.13], [5.42, 4.68, 19.13], [4.07, 7.03, 19.13], [-4.4, 7.62, 15.68], [3.39, 1.55, 15.66], [-2.71, 5.86, 15.68], [-1.7, 6.84, 15.68], [-2.03, 8.21, 15.66], [5.76, 2.14, 15.66], [-1.02, 4.1, 15.68], [0.0, 5.08, 15.68], [-0.34, 6.44, 15.68], [0.68, 7.42, 15.68], [0.34, 8.79, 15.68], [8.13, 2.73, 15.68], [0.68, 2.34, 15.68], [1.7, 3.31, 15.66], [1.36, 4.68, 15.66], [2.37, 5.66, 15.66], [2.03, 7.03, 15.68], [3.05, 8.01, 15.68], [2.71, 9.38, 15.7], [1.02, 0.97, 15.68], [3.05, 2.92, 15.64], [4.07, 3.9, 15.63], [3.73, 5.27, 15.64], [4.74, 6.25, 15.66], [4.4, 7.62, 15.68], [-4.07, 6.25, 15.68], [5.42, 3.51, 15.64], [6.44, 4.49, 15.66], [6.1, 5.86, 15.66], [-2.37, 4.49, 15.68], [7.79, 4.1, 15.68], [-0.68, 2.73, 15.68], [-5.42, 6.24, 0.08], [0.0, 1.55, 0.08], [-1.36, 3.9, 0.08], [-2.71, 6.24, 0.08], [2.71, 1.55, 0.08], [1.35, 3.9, 0.08], [0.0, 6.24, 0.08], [5.42, 1.55, 0.08], [4.07, 3.9, 0.08], [2.71, 6.24, 0.08], [1.36, 8.59, 0.08], [6.78, 3.9, 0.08], [5.42, 6.24, 0.08], [-4.07, 5.46, 2.28], [1.36, 0.76, 2.27], [0.0, 3.1, 2.27], [-1.35, 5.46, 2.28], [-2.71, 7.8, 2.28], [2.72, 3.11, 2.27], [1.36, 5.46, 2.28], [0.0, 7.8, 2.28], [5.42, 3.11, 2.28], [4.07, 5.45, 2.27], [2.71, 7.8, 2.28], [8.13, 3.11, 2.27], [-2.71, 3.11, 2.28], [-2.71, 4.67, 4.51], [-4.07, 7.01, 4.5], [1.36, 2.32, 4.5], [-0.01, 4.68, 4.48], [-1.35, 7.01, 4.5], [4.07, 2.32, 4.5], [2.71, 4.67, 4.5], [1.36, 7.01, 4.5], [6.78, 2.32, 4.5], [5.43, 4.67, 4.5], [4.07, 7.01, 4.5], [2.72, 9.36, 4.5], [-1.34, 2.33, 4.48], [-1.36, 3.88, 6.7], [-2.71, 6.24, 6.71], [2.72, 1.54, 6.7], [1.35, 3.89, 6.67], [0.01, 6.23, 6.7], [5.42, 1.54, 6.7], [4.07, 3.88, 6.7], [2.72, 6.21, 6.71], [1.36, 8.58, 6.7], [6.79, 3.9, 6.66], [5.41, 6.21, 6.71], [-5.42, 6.22, 6.7], [0.01, 1.54, 6.69], [-0.02, 3.09, 8.87], [-1.35, 5.44, 8.87], [-2.7, 7.77, 8.9], [2.58, 3.04, 8.91], [1.34, 5.43, 8.86], [0.03, 7.76, 8.87], [5.56, 3.05, 8.9], [4.06, 5.43, 8.92], [2.72, 7.76, 8.87], [8.17, 3.09, 8.86], [-2.7, 3.1, 8.86], [-4.07, 5.42, 8.87], [1.34, 0.7, 8.87], [-4.4, 7.62, 12.41], [-3.05, 7.23, 12.39], [-2.71, 5.86, 12.37], [-1.35, 5.47, 12.36], [-2.03, 8.2, 12.4], [-0.68, 7.81, 12.38], [-1.01, 4.1, 12.38], [0.34, 3.71, 12.4], [-0.34, 6.44, 12.37], [1.02, 6.06, 12.39], [0.34, 8.79, 12.4], [1.7, 8.4, 12.4], [0.68, 2.34, 12.42], [2.03, 1.94, 12.44], [1.36, 4.68, 12.41], [2.71, 4.3, 12.46], [2.04, 7.03, 12.4], [3.39, 6.64, 12.41], [2.71, 9.38, 12.41], [-5.42, 6.64, 12.4], [3.04, 2.93, 12.46], [4.41, 2.54, 12.42], [3.73, 5.27, 12.44], [5.09, 4.88, 12.45], [4.41, 7.62, 12.4], [-3.72, 4.88, 12.39], [5.43, 3.52, 12.46], [6.78, 3.12, 12.43], [6.1, 5.86, 12.41], [-2.03, 3.12, 12.39], [7.8, 4.1, 12.41], [-0.34, 1.36, 12.41], [-5.41, 0.73, 10.13]]}, "notes_on_the_results": {"doubts": ["For B as an interstitial, at the interface: in RPBE+D4, the program warns that its dispersion energy at its highest point along [-101] may not compare with other structures'.", "For B as an interstitial, at the interface: in RPBE+D4, the program warns that its dispersion energy at its highest point along [1-21] may not compare with other structures'."]}, "run_times": ["r²SCAN+rVV10 stresses of the perfect crystal, for its lattice, in the DFT code (1 atoms): 8 s on 16 vCPUs (AMD EPYC).", "search for forms and paths on the learned potential PET-MAD, 14 runs (108 to 143 atoms): 2 to 282 s each on 8 vCPUs (AMD EPYC, Intel Xeon).", "search for forms and paths on the learned potential PET-MAD (143 atoms): 1,817 s on 16 vCPUs (AMD EPYC).", "force constants on the learned potential PET-MAD, from which DFT's optimiser starts, 10 runs (142 to 143 atoms): 48 to 211 s each on 8 vCPUs (AMD EPYC, Intel Xeon).", "r²SCAN+rVV10 relaxations of forms, paths and saddles in the DFT code, 13 runs (142 to 143 atoms): 10 to 112 s each on one H100.", "r²SCAN+rVV10 single point, with a search for lower electronic states, in the DFT code, 18 runs (108 to 143 atoms): 40 to 71 s each on one H100.", "rev-vdW-DF2 stresses of the perfect crystal, for its lattice, in the DFT code (1 atoms): 9 s on 16 vCPUs (AMD EPYC).", "rev-vdW-DF2 single point, with a search for lower electronic states, in the DFT code, 7 runs (108 to 143 atoms): 19 to 26 s each on one H100.", "RPBE+D4 stresses of the perfect crystal, for its lattice, in the DFT code (1 atoms): 8 s on 16 vCPUs (AMD EPYC).", "RPBE+D4 single point, with a search for lower electronic states, in the DFT code, 7 runs (108 to 143 atoms): 18 to 22 s each on one H100.", "r²SCAN+rVV10 single point, with a search for lower electronic states, in the DFT code, 2 runs (108 to 142 atoms): 38 to 41 s each on one H200.", "rev-vdW-DF2 single point, with a search for lower electronic states, in the DFT code, 2 runs (108 to 142 atoms): 20 s each on one H200.", "RPBE+D4 single point, with a search for lower electronic states, in the DFT code, 2 runs (108 to 142 atoms): 16 to 23 s each on one H200.", "r²SCAN+rVV10 relaxations of forms, paths and saddles in the DFT code, 4 runs (108 to 109 atoms): 602 to 810 s each on 8 vCPUs (AMD EPYC 9755)."]}